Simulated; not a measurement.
{"formula": "Nb6PdAu", "space_group": "Cmmm", "property": "plasma frequency and Fermi velocity", "method": {"name": "r²SCAN", "program": "The DFT code and BoltzTraP2 26.3.1", "known_error": "In our tests on 28 metals, its plasma frequencies missed the measured ones by 13% in the median and were mostly too high, most of all in the magnets Fe and FeSn, at 1.7 and 2.6 times the measured."}, "notes": ["BoltzTraP2 interpolated the bands from 1700 irreducible k-points. The sums over the Fermi surface are at 300 K, without spin–orbit coupling. The plasma frequency is Drude's, unscreened. All electrons are taken to have one mean free path λ, which isn't calculated. Correlations that make electrons heavier are left out."], "structure": {"cell": {"a": 6.9, "b": 8.996, "c": 4.489}, "sites": [["Nb", "4e", 0.25, 0.25, 0], ["Nb", "4h", 0.242, 0, 0.5], ["Nb", "4j", 0, 0.2522, 0.5], ["Pd", "2a", 0, 0, 0], ["Au", "2b", 0.5, 0, 0]], "relaxed_in": "r²SCAN", "starting_structure": "a calculated one from the Alexandria database"}, "values": {"plasma_frequency_eV": 4.66, "rms_fermi_velocity_1e5_m_per_s": 4.14, "resistivity_times_mean_free_path_1e-16_ohm_m2": 10.3, "lowest_plasma_frequency_eV": 4.55, "highest_plasma_frequency_eV": 4.73, "resistivity_times_mean_free_path_along_best_axis_1e-16_ohm_m2": 10.1, "resistivity_times_mean_free_path_along_worst_axis_1e-16_ohm_m2": 10.5}, "ground_state": {"method": "r²SCAN", "program": "dft", "energy_above_hull_meV_per_atom": 87, "magnetic_order": "none"}, "notes_on_the_results": {"notes": ["The plasma frequency is 4.73 eV along b, 4.69 along c and 4.55 along a, with a root mean square of 4.66. On their own k-mesh, these sums have 0.84 states per eV and atom at the Fermi level.", "The resistivity times λ is 10.1 × 10⁻¹⁶ Ω m² along b, 10.4 along c and 10.5 along a, with a harmonic mean of 10.3.", "The remaining notes are on the crystal's structure and ground state.", "Another structure of this formula, one built by analogy with a form of Nb₆PtAu, in space group Pm-3, lies 68 meV per atom below the crystal."]}, "run_times": {"this_property": ["r²SCAN single point with band energies (8 atoms, 288 k-points, bands at 97 k-points): 23 s on 4 vCPUs (Intel Xeon).", "r²SCAN single point with band energies, 7 runs (8 atoms, 288 k-points): from 9 s (bands at 320 k-points) to 29 s (bands at 850 k-points) on 16 vCPUs, summing to 2.3 min.", "BoltzTraP2, band interpolation and Boltzmann transport, 4 runs (8 atoms, 10 bands): from 6 s (97 irreducible k-points) to 27 s (1,700 irreducible k-points) on 4 vCPUs (AMD EPYC), summing to 50 s.", "Together these used 42 vCPU-minutes."]}}